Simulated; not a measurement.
{"material": "amorphous Si₃₇B₂₇Al₂₄Zn₁₂ oxide", "family": "silicate glasses and oxynitrides", "design": {"base": "Si", "second": "B", "second_percent": 27, "third": "Zn", "third_percent": 12, "fourth": "Al", "fourth_percent": 24, "nitrogen": 0}, "nominal_atomic_percent": {"Al": 9.14, "B": 10.29, "O": 61.9, "Si": 14.1, "Zn": 4.57}, "method": "One cell of this glass, which learned potentials quenched from the melt and DFT then relaxed. One cell's values scatter about the glass's. Springs kept the hot anions from pairing. So fast a quench leaves more disorder than a real glass has, and the composition may really crystallise or unmix. VASP then calculated the cells in r²SCAN+rVV10 at one k-point, without spin. A cell counts as relaxed if no force is over 0.15 eV/Å. A learned potential proposes how the ions follow a strain or a field, and directions in which it slides are pinned. That can leave one cell's modulus a fifth too high. The moduli are Voigt's averages, an upper bound. Neighbours are counted within 1.32 times the cation's usual distance to its three nearest anions, and their means are over the cations. The mean bond length averages each kind of bond's median. The formation energy is from the elements' crystals and molecules, whose runs had their own cutoff and k-meshes, with no correction. The electrons' responses are plain r²SCAN's. The spectrum is of independent electrons on a finer mesh, with the empty bands raised by HSE06's shift. Tauc's line is fitted where α is 30,000 to 200,000 per cm, and no gap is given where it ends well below the cells' lowest transitions. The index is at 633 nm, from ε∞ in a finite field, with that spectrum's dispersion.", "check_against_measurements": {"summary": "Against measurements on dense films and bulk glasses of oxides and oxynitrides, this method's mean error, and its root-mean-square error in a change, were: density 1% low and 5% (45 cases); Young's modulus 18% low and 21% (29 cases); index 1% high and 3% (34 cases); dielectric constant κ 3% low and 37% (76 cases); Tauc gap 13% low and 23% (31 cases, and 1 with no value). Over amorphous materials of all sorts, they were 1% high and 2% for 50 bond lengths, and 1% high and 13% for 53 coordination numbers. No formation energy or thermal conductivity was compared.", "properties": {"density": {"bar": "met", "least_change_taken_as_resolved": "12%"}, "Young's modulus": {"bar": "missed, with an error in a change of 21% (23% among films), against a bar of 11% and 64% for predicting no change", "least_change_taken_as_resolved": "26%"}, "refractive index": {"bar": "missed, with an error in a change of 4.1% among films, against a bar of 3.5% and 19% for predicting no change", "least_change_taken_as_resolved": "7%"}, "dielectric constant κ": {"bar": "missed, with an error in a change of 37% (45% among films), against a bar of 15% and 90% for predicting no change", "least_change_taken_as_resolved": "57%"}, "Tauc gap": {"bar": "missed, with an error in a change of 23%, against a bar of 9% and 39% for predicting no change", "least_change_taken_as_resolved": "26%"}, "mean bond length": {"bar": "missed, with an error in a change of 2.7% among films, against a bar of 2% and 22% for predicting no change", "least_change_taken_as_resolved": "4%"}, "mean coordination number": {"bar": "missed, with an error in a change of 13% (15% among films), against a bar of 10% and 69% for predicting no change", "least_change_taken_as_resolved": "17%"}}}, "atoms_in_the_cell": {"Al": 9, "B": 11, "O": 63, "Si": 14, "Zn": 5}, "density_g_per_cm3": 2.692, "youngs_modulus_gpa": 75.497, "mean_coordination": 3.923, "mean_bond_length_angstrom": 1.672, "formation_energy_ev_per_atom": -2.76, "bulk_modulus_gpa": 55.031, "shear_modulus_gpa": 29.692, "failures": [], "structure_from_the_learned_potential": {"cubic_cell_side_angstrom": 10.904, "positions_angstrom": {"Al": [[7.118, 5.1, 6.479], [6.267, 9.083, 4.641], [3.504, 1.983, 8.911], [3.11, 5.313, 2.673], [5.414, 6.411, 8.335], [7.538, 10.882, 1.243], [4.711, 6.722, 0.81], [0.376, 8.472, 6.696], [1.604, 2.898, 6.166]], "B": [[8.782, 0.956, 3.732], [7.92, 2.861, 5.044], [5.685, 2.162, 0.666], [10.762, 10.128, 8.937], [4.841, 3.264, 2.632], [2.194, 0.648, 6.697], [2.798, 4.75, 5.362], [3.918, 7.973, 3.331], [0.71, 3.73, 3.037], [3.891, 8.473, 9.675], [10.345, 3.394, 5.325]], "O": [[1.149, 10.823, 3.22], [9.603, 10.723, 8.507], [7.669, 9.04, 5.86], [1.412, 1.058, 5.574], [0.56, 10.645, 10.004], [5.372, 9.15, 6.367], [8.556, 5.209, 7.443], [6.899, 9.286, 1.213], [5.837, 10.574, 3.872], [9.862, 7.356, 6.612], [9.081, 3.596, 4.912], [3.655, 7.014, 2.372], [4.765, 4.589, 2.926], [2.646, 10.371, 6.89], [3.625, 0.526, 2.653], [5.044, 7.831, 4.073], [3.22, 3.409, 5.311], [2.101, 4.819, 6.608], [6.255, 6.76, 1.714], [9.196, 3.201, 10.874], [3.336, 5.409, 0.71], [3.388, 3.528, 9.693], [10.525, 3.651, 2.246], [8.788, 7.441, 1.109], [7.051, 3.515, 9.188], [1.966, 3.96, 2.538], [2.823, 5.678, 4.438], [10.413, 5.48, 0.336], [6.913, 3.394, 5.813], [5.996, 0.939, 1.528], [5.035, 5.721, 9.945], [9.275, 7.006, 9.347], [0.93, 3.178, 10.885], [4.342, 7.849, 8.511], [2.835, 1.019, 10.232], [6.797, 7.221, 7.644], [2.205, 9.957, 1.033], [8.036, 0.307, 10.55], [7.348, 1.171, 8.191], [1.86, 7.429, 6.857], [0.357, 9.085, 8.281], [8.607, 0.351, 2.561], [7.187, 9.587, 8.526], [0.25, 9.527, 5.345], [9.957, 0.868, 4.468], [10.8, 3.103, 6.541], [0.19, 5.695, 8.115], [2.938, 9.435, 9.464], [2.374, 1.821, 7.479], [6.728, 3.117, 0.832], [7.78, 1.716, 4.332], [5.443, 1.731, 10.211], [7.811, 5.394, 10.787], [7.614, 8.205, 3.469], [2.615, 5.898, 8.973], [4.462, 2.786, 1.344], [4.96, 2.196, 7.856], [5.221, 2.339, 3.554], [3.064, 9.026, 3.457], [4.347, 8.174, 10.885], [0.572, 3.57, 4.428], [7.29, 5.971, 4.978], [5.422, 5.106, 7.13]], "Si": [[5.189, 0.786, 2.983], [6.753, 8.782, 7.202], [7.712, 3.796, 10.652], [9.112, 6.369, 10.839], [8.086, 10.868, 9.003], [2.115, 10.47, 10.408], [7.42, 7.947, 1.861], [10.555, 3.854, 0.59], [9.601, 6.306, 7.895], [3.517, 5.067, 10.03], [2.509, 10.267, 2.572], [1.677, 6.022, 7.665], [6.269, 2.15, 8.844], [0.414, 0.037, 4.645]], "Zn": [[6.034, 6.075, 3.598], [3.554, 8.763, 6.967], [4.977, 3.303, 6.213], [8.539, 7.433, 5.117], [2.583, 2.71, 0.645]]}}, "structure_relaxed_by_dft": {"cubic_cell_side_angstrom": 10.884, "positions_angstrom": {"Al": [[7.099, 5.098, 6.48], [6.264, 9.064, 4.643], [3.496, 1.977, 8.896], [3.104, 5.311, 2.661], [5.414, 6.397, 8.328], [7.518, 10.867, 1.23], [4.709, 6.714, 0.812], [0.372, 8.448, 6.675], [1.59, 2.89, 6.158]], "B": [[8.755, 0.959, 3.715], [7.894, 2.867, 5.027], [5.668, 2.152, 0.657], [10.746, 10.113, 8.913], [4.832, 3.261, 2.625], [2.191, 0.642, 6.683], [2.799, 4.736, 5.352], [3.909, 7.963, 3.336], [0.714, 3.714, 3.037], [3.9, 8.464, 9.663], [10.316, 3.391, 5.324]], "O": [[1.135, 10.813, 3.21], [9.592, 10.718, 8.478], [7.67, 9.029, 5.859], [1.397, 1.055, 5.564], [0.561, 10.618, 9.988], [5.37, 9.124, 6.359], [8.54, 5.178, 7.439], [6.88, 9.273, 1.209], [5.823, 10.553, 3.877], [9.847, 7.325, 6.593], [9.058, 3.601, 4.895], [3.649, 7.01, 2.367], [4.762, 4.588, 2.914], [2.66, 10.349, 6.859], [3.609, 0.53, 2.651], [5.036, 7.818, 4.078], [3.213, 3.391, 5.303], [2.094, 4.804, 6.6], [6.249, 6.748, 1.72], [9.179, 3.192, 10.837], [3.324, 5.404, 0.713], [3.394, 3.527, 9.658], [10.506, 3.625, 2.241], [8.777, 7.434, 1.111], [7.021, 3.511, 9.16], [1.971, 3.949, 2.536], [2.831, 5.666, 4.429], [10.393, 5.47, 0.345], [6.89, 3.397, 5.804], [5.977, 0.931, 1.521], [5.04, 5.718, 9.943], [9.26, 7.002, 9.328], [0.945, 3.188, 10.854], [4.353, 7.835, 8.499], [2.833, 1.016, 10.221], [6.803, 7.201, 7.643], [2.197, 9.92, 1.037], [8.015, 0.334, 10.52], [7.334, 1.171, 8.148], [1.861, 7.414, 6.835], [0.352, 9.062, 8.257], [8.585, 0.355, 2.542], [7.177, 9.571, 8.527], [0.246, 9.506, 5.331], [9.925, 0.871, 4.463], [10.765, 3.09, 6.541], [0.194, 5.681, 8.111], [2.938, 9.418, 9.445], [2.36, 1.813, 7.472], [6.717, 3.102, 0.827], [7.752, 1.719, 4.317], [5.423, 1.719, 10.179], [7.794, 5.387, 10.76], [7.605, 8.205, 3.47], [2.619, 5.901, 8.962], [4.451, 2.784, 1.334], [4.941, 2.176, 7.824], [5.204, 2.334, 3.552], [3.045, 9.012, 3.469], [4.363, 8.174, 10.874], [0.575, 3.561, 4.43], [7.274, 5.97, 4.982], [5.4, 5.1, 7.122]], "Si": [[5.177, 0.779, 2.98], [6.752, 8.765, 7.199], [7.694, 3.789, 10.622], [9.096, 6.362, 10.819], [8.076, 10.861, 8.976], [2.115, 10.447, 10.395], [7.409, 7.938, 1.863], [10.534, 3.841, 0.582], [9.582, 6.284, 7.882], [3.518, 5.059, 10.015], [2.496, 10.246, 2.574], [1.68, 6.011, 7.656], [6.251, 2.14, 8.812], [0.4, 0.041, 4.635]], "Zn": [[6.017, 6.047, 3.604], [3.549, 8.729, 6.946], [4.965, 3.282, 6.186], [8.536, 7.424, 5.099], [2.582, 2.699, 0.661]]}}, "run_times": ["melt and quench on the learned potential PET-MAD-S 1.6 (with VASP's single points, to correct its pressure), 6 runs (97 to 102 atoms): 2,812 to 7,264 s each on 4 vCPUs (AMD EPYC, Intel Xeon).", "r²SCAN+rVV10 relaxation in VASP, 6 runs (97 to 102 atoms): 422 to 1,512 s each on 16 vCPUs (AMD EPYC, Intel Xeon).", "r²SCAN response to a field in VASP, 4 runs (97 to 102 atoms): 1,386 to 2,383 s each on 16 vCPUs (AMD EPYC).", "r²SCAN response to a field in VASP (again, by damped steps, as the Born charges had missed their sum rule) (102 atoms): 2,313 s on 16 vCPUs (AMD EPYC).", "r²SCAN+rVV10 force constants in VASP, 4 runs (97 to 102 atoms): 882 to 1,664 s each on 16 vCPUs (AMD EPYC, Intel Xeon).", "r²SCAN+rVV10 elastic constants in VASP, 6 runs (97 to 102 atoms): 1,958 to 2,982 s each on 16 vCPUs (AMD EPYC).", "HSE06 levels in VASP, 4 runs (97 to 102 atoms): 141 to 185 s each on 16 vCPUs (AMD EPYC, Intel Xeon).", "r²SCAN optical spectrum in VASP, 4 runs (97 to 102 atoms): 321 to 1,005 s each on 16 vCPUs (AMD EPYC, Intel Xeon)."]}